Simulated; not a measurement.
{"formula": "Pd5Al6", "space_group": "Immm", "property": "orbital make-up of the electronic states", "method": {"name": "r²SCAN, with Löwdin's projections of the states", "program": "our DFT code", "known_error": "In our tests on 61 crystals, our DFT code and VASP agreed within 0.05 eV on a centre and 1 point on a share nine times in ten, but another choice of orbitals often changes a share by 10 to 60% of itself, and typically moves a centre by 0.1 eV, or by 0.3 for an early metal's d and 0.7 for a metal's p."}, "notes": ["Our DFT code projects the states on free atoms' orbitals, made orthogonal by Löwdin's method, and our own script averages over energy, so counts and shares are approximate.", "A shell's centre is the mean energy of the middle 80% of its filled states, over all its element's atoms, and its marks are the means around their 10% and 90% points. Its count includes its share of the bonds, so a formally empty shell has one too.", "Energies are from the Fermi level, and states are counted down to −12 eV, or −17 for Al 3p. A shell may have gaps between its marks, so its centre is a mean and needn't be a level. Weight in a distant band can pull a mark far out, and the centre too.", "Densities of states are of both spins, and are converged to about 5%, except beside narrow peaks and in dips. Those at the Fermi level are averaged over about 0.1 eV, so beside a steep edge they take in its tail.", "The rest of the states lies in shells that aren't named, such as most elements' outer s, or in no orbital, as between the atoms. Most metals' empty p shells aren't projected on, so their neighbours' counts and shares take in part of that weight."], "values": {"filled_shells": {"Pd 4d": {"electrons_per_atom": 9.3, "centre_eV": -4.24, "lower_mark_eV": -6.1, "upper_mark_eV": -2.5}, "Al 3p": {"electrons_per_atom": 2.1, "centre_eV": -4.09, "lower_mark_eV": -7.9, "upper_mark_eV": -0.7}}, "states_at_the_fermi_level_per_eV_per_atom": 0.3, "mean_states_per_eV_per_atom_in_ranges_from_the_fermi_level": {"−1.5 to 0 eV": 0.35, "−0.3 to 0 eV": 0.35, "0 to 0.3 eV": 0.28, "0 to 1.5 eV": 0.23}, "shares_at_the_fermi_level_percent": {"Al 3p": 53, "Pd 4d": 30, "the rest": 16}, "states_at_the_fermi_level_per_eV_per_atom_of_its_element": {"Pd 4d": 0.2, "Al 3p": 0.3}}, "structure": {"cell": {"a": 4.241, "b": 6.127, "c": 12.646}, "sites": [["Pd", "2a", 0, 0, 0], ["Pd", "4i", 0, 0, 0.3298], ["Pd", "4j", 0.5, 0, 0.1681], ["Al", "4h", 0, 0.2334, 0.5], ["Al", "8l", 0, 0.2588, 0.1598]], "relaxed_in": "r²SCAN", "starting_structure": "a calculated one from the Alexandria database"}, "ground_state": {"method": "r²SCAN", "program": "our DFT code", "energy_above_hull_meV_per_atom": 43, "magnetic_order": "none"}, "notes_on_the_results": {"notes": ["Within 1.5 eV of the Fermi level the density of states, per eV and atom and averaged over about 0.1 eV, is highest (0.45) at −1.30 eV. It stays above half of that from −1.98 to +0.72 eV, which reaches beyond those 1.5 eV. Within 1.5 eV of the Fermi level it is lowest (0.18) at the upper end of that range."]}, "run_times": {"this_property": ["Our DFT code, r²SCAN single point with density of states (11 atoms, 9×9×9 k-mesh, 16×16×16 k-mesh for the density of states): 36 s on 16 vCPUs (AMD EPYC)."]}}